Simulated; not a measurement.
{"formula": "Sr3MnN3", "space_group": "Cmcm", "property": "lattice thermal conductivity", "of": {"temperature_K": 600}, "method": {"name": "the phonons' Boltzmann equation with three-phonon, four-phonon and isotope scattering but none by spins, and wave-like tunnelling between branches, on forces from r²SCAN", "program": "The DFT code, phono3py 4.13 and FourPhonon 1.3, with our own scripts for the force constants", "known_error": "In our test of r²SCAN near 300 K on 7 crystals with such strongly damped phonons, it was typically a factor of 1.4 from the measured value, and mostly too low. None of those was a metal or a magnet, or held hydrogen."}, "notes": ["The crystal is taken as perfectly ordered, and any mixing of its elements on one kind of site, as in a solid solution, would usually lower the conductivity, and greatly if their masses differ widely.", "The conductivity is a mean over directions, for the perfect lattice as it is at 0 K, whether or not that survives to this temperature.", "The force constants were fitted to the forces in 100 randomly displaced supercells, with Born charges found by perturbation theory with PBEsol+U, on the crystal as relaxed in that, with a U of 3.9 eV on Mn.", "The forces are those of the antiferromagnetic state that was calculated, at 0 K. Heat that the spins carry is left out, and so is their scattering of phonons. That scattering would lower the lattice's part, above all where the spins are disordered. In our test at 300 K, MnF₂, MnO and MnTe, and NiO and Fe₂O₃ with a U, came out at 0.7 to 1.4 times their measured conductivities, but Cr₂O₃ at 3.4 times.", "The strongest bonds set the cubic forces' share, which says little of a loosely held atom.", "The carriers' medians are weighted by the heat that each mode carries, and that of the free path needn't be the product of the other two. These medians follow whichever modes still carry the heat, so more scattering can raise them.", "Branches are counted from the lowest at each wavevector.", "The phonons' mesh has 630 wavevectors, and a listed mode's share of the heat is that of all its equivalent wavevectors together. The modes nearest Γ also stand for the longer waves that the mesh misses, so their shares, and those of the lowest frequencies, depend on the mesh. The four-phonon rates are sampled at random, so the lifetime and share of a mode that is scattered mostly that way can be far off.", "Tunnelling between branches is in the conductivity, and is left out of the shares of the heat and of the medians.", "An element's sites are numbered in the order in which the structure lists them.", "The heat capacity and the diffusivity too are the vibrations' alone.", "Wavevectors q are in the reciprocal axes of the conventional cell. After ≡ comes the shortest equivalent one.", "The remaining notes are on the crystal's structure and ground state.", "r²SCAN can choose the wrong magnetic order, or give one to a crystal that really has none."], "caution": "Some of these results are doubtful; see the notes after them.", "values": {"conductivity_W_per_m_K": 2.0, "conductivity_by_axis_W_per_m_K": {"a": 1.9, "b": 1.9, "c": 2.3}, "isotopically_pure_conductivity_W_per_m_K": 2.0, "conductivity_in_100_nm_grains_W_per_m_K": 1.6, "conductivity_by_axis_within_one_100_nm_grain_W_per_m_K": {"a": 1.5, "b": 1.5, "c": 1.7}, "frequency_below_which_heat_is_carried_in_100_nm_grains_cm-1": {"50%": 69, "90%": 237}, "percent_of_heat_by_the_lowest_three_branches_in_100_nm_grains": 54, "lattice_thermal_diffusivity_mm2_per_s": 0.92, "isochoric_heat_capacity_MJ_per_m3_K": 2.2, "heat_carriers": {"median_free_path_nm": 14, "median_speed_km_per_s": 2.5, "median_lifetime_ps": 4.3, "percent_of_heat_capacity_that_carries_half_the_heat": 0.6}, "frequency_below_which_heat_is_carried_cm-1": {"50%": 50, "90%": 180}, "percent_of_heat_by_frequency_cm-1": {"0 to 50": 51, "50 to 100": 24, "100 to 150": 13, "150 to 200": 3, "200 to 250": 2, "250 to 300": 2, "300 to 350": 1, "over 350": 4}, "percent_of_heat_by_branch": {"1": 29, "2": 24, "3": 13, "4": 6, "5": 2, "6": 4, "7 to 42": 22}, "modes_that_carry_the_most_heat": [{"branch": 2, "at": "q = (0, 0, 1/9)", "equivalent_wavevectors": 2, "frequency_cm-1": 20, "speed_km_per_s": 2.9, "lifetime_ps": 100, "percent_of_heat": 5.5}, {"branch": 2, "at": "q = (0, 1/5, 0)", "equivalent_wavevectors": 2, "frequency_cm-1": 18, "speed_km_per_s": 2.9, "lifetime_ps": 99, "percent_of_heat": 4.7}, {"branch": 1, "at": "q = (1/7, 0, 0)", "equivalent_wavevectors": 2, "frequency_cm-1": 14, "speed_km_per_s": 2.5, "lifetime_ps": 140, "percent_of_heat": 4.0}, {"branch": 1, "at": "q = (1/7, 1/5, 0)", "equivalent_wavevectors": 4, "frequency_cm-1": 23, "speed_km_per_s": 2.7, "lifetime_ps": 53, "percent_of_heat": 3.7}, {"branch": 1, "at": "q = (0, 0, 1/9)", "equivalent_wavevectors": 2, "frequency_cm-1": 17, "speed_km_per_s": 2.5, "lifetime_ps": 74, "percent_of_heat": 3.0}, {"branch": 3, "at": "q = (1/7, 1/5, 1/9)", "equivalent_wavevectors": 8, "frequency_cm-1": 54, "speed_km_per_s": 4.8, "lifetime_ps": 5.9, "percent_of_heat": 2.4}, {"branch": 1, "at": "q = (1/7, 0, 1/9)", "equivalent_wavevectors": 4, "frequency_cm-1": 25, "speed_km_per_s": 2.8, "lifetime_ps": 28, "percent_of_heat": 2.2}, {"branch": 3, "at": "q = (1/7, 0, 1/9)", "equivalent_wavevectors": 4, "frequency_cm-1": 45, "speed_km_per_s": 5.1, "lifetime_ps": 6.1, "percent_of_heat": 1.6}], "heat_capacity_weighted_anharmonic_linewidth_percent_of_frequency": 5.3, "cubic_forces_at_classical_thermal_displacements_percent_of_harmonic": 23, "four_phonon_percent_of_heat_carrying_phonons_scattering": 19, "tunnelling_percent_of_conductivity": 15}, "structure": {"cell": {"a": 8.698, "b": 10.668, "c": 5.401}, "sites": [["Sr", "4c", 0, 0.1092, 0.25], ["Sr", "8g", 0.2065, 0.383, 0.25], ["Mn", "4c", 0, 0.7028, 0.25], ["N", "4c", 0, 0.8712, 0.25], ["N", "8g", 0.1837, 0.6303, 0.25]], "relaxed_in": "r²SCAN", "starting_structure": "a guess, made by putting other elements into another crystal's structure, and relaxing or resizing it with learned potentials"}, "ground_state": {"method": "r²SCAN", "program": "dft", "energy_above_hull_meV_per_atom": 16, "magnetic_order": "antiferromagnetic"}, "notes_on_the_results": {"notes": ["The conductivity would be 25% higher without four-phonon scattering, and 1% lower in the relaxation-time approximation.", "Our own correction for the longest sound waves, which phono3py's mesh samples poorly, gives 13% of the conductivity.", "The grains' walls are taken to scatter every phonon. The conductivity in grains includes 0.31 W/(m K) of tunnelling, which was calculated again with the walls' scattering added to the modes' widths. The values by axis within one grain include tunnelling.", "Tunnelling isn't calculated again for the mean values without four-phonon scattering and with one isotope of each element, but is held at 0.31 W/(m K).", "By the fitted force constants, the lowest optical mode at Γ is 55 cm⁻¹, with 94% of its kinetic energy on Sr (57% on Sr2 and 37% on Sr1); and the lowest mode of the waves that double the cell, at the zone-boundary point q = (1, 0, 0) ≡ (0, 1, 0), is 37 cm⁻¹, with 64% of its kinetic energy on Sr (62% on Sr2), 19% on Mn and 17% on N (15% on N2). Under 40 cm⁻¹ the fit can be off by tens of cm⁻¹, and can hide a weak instability. A mode can be low because its atoms are heavy, so these shares needn't show which atom is held most loosely.", "At 600 K its phonons are strongly damped. Heat then also shifts their frequencies, which is left out, and can change the value by a third or more.", "A separate calculation of its harmonic spectrum, by frozen waves, found no imaginary mode at its own wavevectors.", "The remaining notes are on the crystal's structure and ground state.", "The crystal lies 16 meV per atom above another structure of this formula, one from the Materials Project in space group P6_3/m.", "Without a U, the gap in r²SCAN of a compound with moments on an open d shell can be several times too narrow."]}, "run_times": {"this_property": ["Drawing of randomly displaced supercells: 2 s on 4 vCPUs (AMD EPYC).", "r²SCAN single point, 104 runs (spin-polarised): from 23 s (42 atoms, 18 k-points) to 4.0 min (70 atoms, 20 k-points) on 16 vCPUs, summing to 2.2 h.", "PBEsol+U single point, 14 runs (14 atoms, spin-polarised): from 9 s (24 k-points, light settings) to 38 s (48 k-points) on 4 vCPUs, summing to 5.3 min.", "PBEsol+U search for the lowest filling of the orbitals, 2 runs (14 atoms, 3×3×3 k-mesh, spin-polarised, light settings): 9 to 23 s each on 4 vCPUs.", "PBEsol+U relaxation (14 atoms, 90 k-points, spin-polarised, 5 steps): 25 s on 16 vCPUs (Intel Xeon).", "PBEsol+U single point with band energies, 3 runs (14 atoms, 180 k-points, spin-polarised): from 12 s (bands at 19 k-points) to 36 s (bands at 105 k-points) on 16 vCPUs, summing to 62 s.", "PBEsol+U DFPT permittivity and Born charges with their ground state (14 atoms, 180 k-points, further k-points of its own for the field's response, spin-polarised): 58 s on 16 vCPUs (AMD EPYC).", "phono3py and FourPhonon, phonon Boltzmann transport with three-phonon scattering and randomly sampled four-phonon processes, after a fit of force constants to given forces (14 atoms, 630 three-phonon q-points): 7.4 min on 16 vCPUs (AMD EPYC).", "Together these used 39 vCPU-hours."]}}